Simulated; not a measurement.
{"material": "amorphous Al₀.₆Ba₀.₄O₁.₃ on Si", "family": "amorphous insulators on silicon, germanium and other cubic channels", "design": {"channel": "Si", "host": "Al", "guest": "Ba", "share": 0.4, "nitrogen": 0}, "what": "one periodic stack of amorphous Al₀.₆Ba₀.₄O₁.₃ and Si(001), with two interfaces", "formula": "Al30Ba20O81Si88", "method": "A stack is periodic, with two abrupt interfaces on Si(001), and has no native oxide, interlayer, hydrogen or fixed charge. The insulator has just enough extra anions to take the electrons of the faces' cut bonds. The insulator was melted and quenched between the faces by the learned potential PET-MAD, with every mass set to 25 u, under restraints that keep the channel whole, its back bonds free of anions, the anions apart and the film unpolarised. Then r²SCAN relaxed it for up to about eight steps at one k-point, with the channel's inner planes held, and lined up the two sides by the potentials at their atoms. The insulator's edges are medians over 6 cells of the glass alone, which PET-MAD quenched and r²SCAN relaxed. They are from PBE0 with 1/ε∞ of exact exchange, in one snapshot of PET-MAD's zero-point and 300 K vibrations. The channel's edges are HSE06's at r²SCAN's lattice, with the valence edge raised as spin–orbit coupling raises r²SCAN's. The code is our DFT code, but for the channel's lattice and spin–orbit shift and the glass's ε∞, which are VASP's.", "check_against_measurements": {"summary": "This method failed its check, against internal photoemission from one group on 12 channels and photoemission from seven groups on silicon. Between channels, a change in the insulator's conduction edge over the channel's valence edge was 0.68 eV off (root mean square), where 0.5 was allowed and predicting no change gives 0.70. A change of insulator was 0.69 eV off for electrons, against 0.64, and 0.87 for holes, against 0.92. Without silica, both were about twice as far off as predicting no change. Against internal photoemission, the conduction edges of insulators other than silica lay 0.5 eV too low on silicon, on average, and 0.5 eV too high on germanium. Barriers for holes were 0.7 eV too high on average, and Al₂O₃'s and HfO₂'s on silicon 0.9 to 2.3 eV too high. Nine of the alloy channels weren't compared, SiGe among them. The channel's gap, which the barrier for electrons subtracts, is unchecked, as are the density, the permittivity and the bonds.", "properties": {}}, "caveats": ["The potential feels no long-range field, and it sets where the ions near the interface end up, and so the interface's dipole. Melting eight pairs again in r²SCAN moved their mean barriers by up to 0.7 eV, and the standard errors leave that out.", "A stack has a gap if r²SCAN gives it over 0.3 eV at its one k-point. The others are averaged in, and the mean is unsound if they are the majority.", "By our own rule, a cell is partly crystallised if its cations' strongest Bragg peak is over half a perfect crystal's. Glassy ones have 0.15 to 0.4 of it, and some lie between.", "The hybrid's gaps of these glasses can miss those of real films by about 2 eV either way. Silica's is 9.9 eV against a measured 8.9 (Afanas'ev and Stesmans, 2000)."], "why_null": "On silicon, melts by this potential put the conduction edges of Al₂O₃, AlN and ZrO₂ 0.9 to 1.7 eV below those from internal photoemission, so such melts' barriers are left null where the cations are mostly Al or mostly Zr.", "against_photoemission": "This very pair wasn't compared. In the check's Al₂O₃ on Si, the insulator's conduction edge over the channel's valence edge is 1.37 eV below the median of 4 series of measurements (whose values span 0.6 eV), and the barrier for holes is 1.87 eV above the median of 6 series of measurements (whose values span 1.0 eV). This design may miss by another amount.", "this_stack": {"electron_barrier_ev": null, "hole_barrier_ev": null, "r2scan_gap_at_one_k_point_ev": 1.198}, "mean_of_all_stacks": {"electron_barrier_ev": null, "hole_barrier_ev": null, "percent_with_a_gap": 100.0}, "partly_crystallised": false, "strongest_bragg_peak_of_the_cations": 0.173, "mean_atom_of_the_channel_faces": {"bonds_to_insulator_anions": 2.0, "bonds_to_insulator_cations": 0.0, "bonds_along_the_face": 0.0, "share_with_under_four_bonds": 0.0}, "largest_force_left_ev_angstrom": 0.102, "quench_ps": 13.8, "structure_from_learned_potential": {"lattice_angstrom": [[10.88, 0.0, 0.0], [0.0, 10.88, 0.0], [0.0, 0.0, 33.293]], "sites_fractional": [["Si", 0.9806, 0.9908, 0.4075], ["Si", 0.2921, 0.2783, 0.4076], ["Si", 0.0046, 0.473, 0.408], ["Si", 0.2585, 0.7746, 0.4123], ["Si", 0.4917, 0.9671, 0.4146], ["Si", 0.7703, 0.2891, 0.4129], ["Si", 0.4809, 0.5018, 0.4037], ["Si", 0.779, 0.7768, 0.4079], ["Si", 0.1405, 0.3712, 0.3653], ["Si", 0.3924, 0.1216, 0.3723], ["Si", 0.1262, 0.8834, 0.3686], ["Si", 0.3579, 0.6312, 0.3667], ["Si", 0.6278, 0.3847, 0.3685], ["Si", 0.8654, 0.1319, 0.3704], ["Si", 0.6275, 0.8722, 0.368], ["Si", 0.8911, 0.6283, 0.371], ["Si", 0.0004, 0.2474, 0.3279], ["Si", 0.2553, 0.0075, 0.3287], ["Si", 0.0061, 0.7537, 0.3274], ["Si", 0.2489, 0.503, 0.3243], ["Si", 0.5058, 0.2515, 0.3284], ["Si", 0.7478, 0.0032, 0.3276], ["Si", 0.4988, 0.7479, 0.3274], ["Si", 0.7567, 0.5076, 0.3282], ["Si", 0.125, 0.125, 0.2859], ["Si", 0.375, 0.375, 0.2859], ["Si", 0.125, 0.625, 0.2859], ["Si", 0.375, 0.875, 0.2859], ["Si", 0.625, 0.125, 0.2859], ["Si", 0.875, 0.375, 0.2859], ["Si", 0.625, 0.625, 0.2859], ["Si", 0.875, 0.875, 0.2859], ["Si", 0.0, 0.0, 0.2451], ["Si", 0.25, 0.25, 0.2451], ["Si", 0.0, 0.5, 0.2451], ["Si", 0.25, 0.75, 0.2451], ["Si", 0.5, 0.0, 0.2451], ["Si", 0.75, 0.25, 0.2451], ["Si", 0.5, 0.5, 0.2451], ["Si", 0.75, 0.75, 0.2451], ["Si", 0.125, 0.375, 0.2042], ["Si", 0.375, 0.125, 0.2042], ["Si", 0.125, 0.875, 0.2042], ["Si", 0.375, 0.625, 0.2042], ["Si", 0.625, 0.375, 0.2042], ["Si", 0.875, 0.125, 0.2042], ["Si", 0.625, 0.875, 0.2042], ["Si", 0.875, 0.625, 0.2042], ["Si", 0.0, 0.25, 0.1634], ["Si", 0.25, 0.0, 0.1634], ["Si", 0.0, 0.75, 0.1634], ["Si", 0.25, 0.5, 0.1634], ["Si", 0.5, 0.25, 0.1634], ["Si", 0.75, 0.0, 0.1634], ["Si", 0.5, 0.75, 0.1634], ["Si", 0.75, 0.5, 0.1634], ["Si", 0.125, 0.125, 0.1225], ["Si", 0.375, 0.375, 0.1225], ["Si", 0.125, 0.625, 0.1225], ["Si", 0.375, 0.875, 0.1225], ["Si", 0.625, 0.125, 0.1225], ["Si", 0.875, 0.375, 0.1225], ["Si", 0.625, 0.625, 0.1225], ["Si", 0.875, 0.875, 0.1225], ["Si", 0.9955, 0.001, 0.0808], ["Si", 0.2525, 0.2509, 0.0812], ["Si", 0.999, 0.4969, 0.0827], ["Si", 0.2428, 0.7579, 0.0816], ["Si", 0.4991, 0.0001, 0.0811], ["Si", 0.7499, 0.2506, 0.0797], ["Si", 0.4966, 0.4993, 0.081], ["Si", 0.7464, 0.7563, 0.0826], ["Si", 0.1224, 0.3729, 0.0413], ["Si", 0.3741, 0.122, 0.0395], ["Si", 0.1138, 0.8774, 0.0379], ["Si", 0.3678, 0.6311, 0.043], ["Si", 0.6189, 0.3721, 0.0385], ["Si", 0.8761, 0.1241, 0.0376], ["Si", 0.6264, 0.8799, 0.0392], ["Si", 0.8665, 0.6223, 0.0454], ["Si", 0.0212, 0.2314, 0.998], ["Si", 0.2276, 0.0193, 0.9986], ["Si", 0.9981, 0.7238, 0.002], ["Si", 0.2216, 0.527, 0.0037], ["Si", 0.5175, 0.2241, 0.9975], ["Si", 0.7332, 0.0183, 0.996], ["Si", 0.5103, 0.737, 0.0029], ["Si", 0.7221, 0.5279, 0.0034], ["Al", 0.0831, 0.0806, 0.7558], ["O", 0.0325, 0.054, 0.4477], ["Al", 0.8617, 0.6086, 0.93], ["O", 0.4622, 0.7765, 0.9584], ["Al", 0.5963, 0.065, 0.7028], ["O", 0.3465, 0.1924, 0.8779], ["O", 0.3367, 0.8418, 0.8854], ["O", 0.6879, 0.1369, 0.5667], ["O", 0.1698, 0.6648, 0.8171], ["O", 0.0623, 0.2614, 0.5055], ["O", 0.5831, 0.714, 0.5179], ["Al", 0.1187, 0.9519, 0.5548], ["O", 0.4592, 0.4022, 0.7303], ["Al", 0.617, 0.4461, 0.6076], ["O", 0.5814, 0.2209, 0.6784], ["O", 0.2061, 0.7367, 0.4554], ["O", 0.8242, 0.7713, 0.5524], ["Ba", 0.9388, 0.5345, 0.6202], ["Al", 0.7336, 0.2733, 0.6683], ["O", 0.843, 0.5537, 0.8288], ["O", 0.1144, 0.6308, 0.9916], ["Al", 0.9476, 0.3345, 0.7163], ["O", 0.9717, 0.1668, 0.7255], ["O", 0.8247, 0.1447, 0.6598], ["Ba", 0.0954, 0.1745, 0.6474], ["O", 0.2967, 0.5225, 0.8747], ["Al", 0.1046, 0.3399, 0.7947], ["O", 0.4593, 0.2651, 0.9541], ["O", 0.3541, 0.7997, 0.6194], ["O", 0.7907, 0.3608, 0.7084], ["O", 0.5112, 0.016, 0.9195], ["O", 0.0007, 0.9603, 0.7771], ["O", 0.4346, 0.2342, 0.513], ["O", 0.9546, 0.2313, 0.5873], ["O", 0.7505, 0.9642, 0.8727], ["O", 0.9886, 0.0057, 0.5292], ["O", 0.2101, 0.2467, 0.5717], ["O", 0.2222, 0.2484, 0.4493], ["O", 0.7437, 0.3479, 0.6213], ["Al", 0.4235, 0.3759, 0.4861], ["O", 0.5241, 0.3492, 0.5787], ["O", 0.7887, 0.3541, 0.5403], ["O", 0.1702, 0.7965, 0.5524], ["Ba", 0.4017, 0.7607, 0.8139], ["Ba", 0.4788, 0.5294, 0.9235], ["O", 0.4287, 0.0916, 0.5708], ["O", 0.9227, 0.9282, 0.6821], ["O", 0.6303, 0.1265, 0.9859], ["O", 0.3224, 0.3148, 0.6617], ["Ba", 0.23, 0.4727, 0.7146], ["O", 0.0344, 0.3868, 0.6759], ["O", 0.9288, 0.7372, 0.9576], ["O", 0.7306, 0.2844, 0.4597], ["Al", 0.0726, 0.1002, 0.4949], ["O", 0.0673, 0.4806, 0.4529], ["O", 0.8507, 0.3055, 0.8585], ["O", 0.5965, 0.9528, 0.6644], ["O", 0.1227, 0.1827, 0.7949], ["Al", 0.7108, 0.6076, 0.8546], ["O", 0.2495, 0.4156, 0.7909], ["Ba", 0.4983, 0.7333, 0.6704], ["Ba", 0.4117, 0.2248, 0.7917], ["O", 0.6077, 0.6245, 0.9933], ["Ba", 0.7973, 0.941, 0.6156], ["Al", 0.6899, 0.3199, 0.8621], ["Al", 0.0615, 0.3074, 0.5569], ["Al", 0.3122, 0.1604, 0.5417], ["O", 0.6321, 0.2832, 0.8144], ["O", 0.5256, 0.6037, 0.4354], ["O", 0.8791, 0.8854, 0.4232], ["Al", 0.2115, 0.5172, 0.8313], ["Ba", 0.3806, 0.834, 0.5047], ["O", 0.763, 0.5612, 0.5011], ["Ba", 0.7557, 0.9489, 0.4972], ["Ba", 0.0203, 0.6584, 0.5072], ["O", 0.2822, 0.9629, 0.9574], ["O", 0.5468, 0.9906, 0.4583], ["O", 0.9704, 0.5329, 0.9014], ["Ba", 0.0998, 0.8104, 0.7041], ["O", 0.7791, 0.5074, 0.9595], ["O", 0.6799, 0.5841, 0.5909], ["O", 0.9802, 0.2947, 0.958], ["Al", 0.6271, 0.6246, 0.4753], ["Al", 0.7974, 0.2538, 0.5789], ["O", 0.1968, 0.0312, 0.7214], ["O", 0.1442, 0.958, 0.6072], ["Ba", 0.9638, 0.757, 0.8129], ["Al", 0.6701, 0.0439, 0.9092], ["Al", 0.4685, 0.1754, 0.9094], ["O", 0.1312, 0.1295, 0.9859], ["O", 0.4013, 0.3825, 0.4285], ["Al", 0.713, 0.6589, 0.5458], ["O", 0.2161, 0.0457, 0.5198], ["O", 0.2823, 0.4346, 0.5031], ["Al", 0.4698, 0.3486, 0.6808], ["O", 0.4553, 0.0625, 0.7271], ["O", 0.9892, 0.8619, 0.8827], ["Ba", 0.8113, 0.1063, 0.8077], ["O", 0.611, 0.6643, 0.8198], ["O", 0.5635, 0.4507, 0.4928], ["O", 0.0084, 0.4012, 0.759], ["O", 0.3278, 0.9819, 0.7953], ["Al", 0.1995, 0.7956, 0.6065], ["O", 0.0702, 0.4663, 0.5622], ["O", 0.1177, 0.6912, 0.6363], ["O", 0.8881, 0.3815, 0.4133], ["Al", 0.8613, 0.0585, 0.7035], ["Al", 0.8418, 0.8616, 0.9025], ["Ba", 0.6625, 0.4655, 0.7675], ["Al", 0.3356, 0.9659, 0.743], ["Al", 0.9263, 0.4477, 0.8583], ["O", 0.3742, 0.871, 0.4222], ["Al", 0.1567, 0.3687, 0.478], ["O", 0.656, 0.4706, 0.8777], ["O", 0.7232, 0.7393, 0.4509], ["Ba", 0.382, 0.0404, 0.6413], ["Ba", 0.16, 0.6994, 0.9109], ["Ba", 0.3069, 0.4612, 0.5894], ["Ba", 0.1921, 0.0153, 0.8547], ["Al", 0.5408, 0.2033, 0.5573], ["O", 0.7282, 0.0616, 0.7334], ["O", 0.0775, 0.4136, 0.8413], ["O", 0.7656, 0.9709, 0.9485], ["O", 0.5303, 0.474, 0.6514], ["Al", 0.402, 0.8973, 0.9289], ["O", 0.2759, 0.4872, 0.9612], ["O", 0.345, 0.8125, 0.7261], ["O", 0.6294, 0.1985, 0.8946], ["Al", 0.7188, 0.4004, 0.4978], ["O", 0.7727, 0.7061, 0.8964], ["Ba", 0.1699, 0.3329, 0.9149]]}, "structure_after_r2scan": {"lattice_angstrom": [[10.88, 0.0, 0.0], [0.0, 10.88, 0.0], [0.0, 0.0, 33.293]], "sites_fractional": [["Si", 0.9776, 0.9858, 0.4067], ["Si", 0.2916, 0.2736, 0.4065], ["Si", 0.0053, 0.4673, 0.4078], ["Si", 0.2561, 0.7712, 0.4102], ["Si", 0.4919, 0.9615, 0.4132], ["Si", 0.7696, 0.2853, 0.4114], ["Si", 0.4792, 0.4986, 0.4039], ["Si", 0.7789, 0.7695, 0.4073], ["Si", 0.1407, 0.3681, 0.3649], ["Si", 0.3935, 0.1185, 0.3719], ["Si", 0.1243, 0.8819, 0.3677], ["Si", 0.3574, 0.6275, 0.3664], ["Si", 0.6274, 0.3841, 0.3684], ["Si", 0.8648, 0.1291, 0.37], ["Si", 0.6281, 0.8667, 0.3675], ["Si", 0.8936, 0.6244, 0.3709], ["Si", 0.9993, 0.2458, 0.3276], ["Si", 0.2549, 0.0063, 0.3283], ["Si", 0.0048, 0.7521, 0.3269], ["Si", 0.2479, 0.5012, 0.324], ["Si", 0.505, 0.2511, 0.3281], ["Si", 0.7468, 0.0007, 0.3272], ["Si", 0.4975, 0.7457, 0.327], ["Si", 0.7569, 0.5065, 0.3281], ["Si", 0.125, 0.125, 0.2859], ["Si", 0.375, 0.375, 0.2859], ["Si", 0.125, 0.625, 0.2859], ["Si", 0.375, 0.875, 0.2859], ["Si", 0.625, 0.125, 0.2859], ["Si", 0.875, 0.375, 0.2859], ["Si", 0.625, 0.625, 0.2859], ["Si", 0.875, 0.875, 0.2859], ["Si", 0.0, 0.0, 0.2451], ["Si", 0.25, 0.25, 0.2451], ["Si", 0.0, 0.5, 0.2451], ["Si", 0.25, 0.75, 0.2451], ["Si", 0.5, 0.0, 0.2451], ["Si", 0.75, 0.25, 0.2451], ["Si", 0.5, 0.5, 0.2451], ["Si", 0.75, 0.75, 0.2451], ["Si", 0.125, 0.375, 0.2042], ["Si", 0.375, 0.125, 0.2042], ["Si", 0.125, 0.875, 0.2042], ["Si", 0.375, 0.625, 0.2042], ["Si", 0.625, 0.375, 0.2042], ["Si", 0.875, 0.125, 0.2042], ["Si", 0.625, 0.875, 0.2042], ["Si", 0.875, 0.625, 0.2042], ["Si", 0.0, 0.25, 0.1634], ["Si", 0.25, 0.0, 0.1634], ["Si", 0.0, 0.75, 0.1634], ["Si", 0.25, 0.5, 0.1634], ["Si", 0.5, 0.25, 0.1634], ["Si", 0.75, 0.0, 0.1634], ["Si", 0.5, 0.75, 0.1634], ["Si", 0.75, 0.5, 0.1634], ["Si", 0.125, 0.125, 0.1225], ["Si", 0.375, 0.375, 0.1225], ["Si", 0.125, 0.625, 0.1225], ["Si", 0.375, 0.875, 0.1225], ["Si", 0.625, 0.125, 0.1225], ["Si", 0.875, 0.375, 0.1225], ["Si", 0.625, 0.625, 0.1225], ["Si", 0.875, 0.875, 0.1225], ["Si", 0.9975, 0.9993, 0.0806], ["Si", 0.2529, 0.2503, 0.0812], ["Si", 0.0007, 0.4957, 0.0826], ["Si", 0.2437, 0.7563, 0.0813], ["Si", 0.5, 0.9991, 0.0813], ["Si", 0.751, 0.249, 0.0796], ["Si", 0.4981, 0.4977, 0.0811], ["Si", 0.7478, 0.7542, 0.0826], ["Si", 0.1226, 0.3705, 0.0408], ["Si", 0.375, 0.1204, 0.0395], ["Si", 0.1154, 0.8752, 0.037], ["Si", 0.3685, 0.6278, 0.0432], ["Si", 0.6201, 0.3701, 0.0381], ["Si", 0.8779, 0.1228, 0.0377], ["Si", 0.6258, 0.8766, 0.0395], ["Si", 0.8684, 0.6207, 0.045], ["Si", 0.0224, 0.2286, 0.9973], ["Si", 0.2305, 0.0176, 0.9981], ["Si", 0.9996, 0.7206, 0.001], ["Si", 0.2234, 0.5238, 0.0036], ["Si", 0.5196, 0.2194, 0.9973], ["Si", 0.7344, 0.0149, 0.9974], ["Si", 0.5112, 0.7322, 0.0032], ["Si", 0.7249, 0.5253, 0.0032], ["Al", 0.0914, 0.0649, 0.7553], ["O", 0.0313, 0.0452, 0.4473], ["Al", 0.8674, 0.5974, 0.9292], ["O", 0.4604, 0.7686, 0.9586], ["Al", 0.6038, 0.0477, 0.7029], ["O", 0.3547, 0.1791, 0.8769], ["O", 0.3407, 0.8349, 0.8857], ["O", 0.6901, 0.1216, 0.5665], ["O", 0.1795, 0.6495, 0.8185], ["O", 0.0641, 0.2485, 0.5052], ["O", 0.5863, 0.7032, 0.5183], ["Al", 0.1238, 0.9377, 0.5536], ["O", 0.4659, 0.3826, 0.7306], ["Al", 0.6213, 0.4304, 0.6078], ["O", 0.5902, 0.2039, 0.6785], ["O", 0.2049, 0.7325, 0.4536], ["O", 0.8272, 0.7584, 0.5525], ["Ba", 0.9425, 0.5181, 0.6197], ["Al", 0.7417, 0.2575, 0.6681], ["O", 0.8528, 0.5369, 0.828], ["O", 0.1149, 0.6263, 0.9905], ["Al", 0.9569, 0.3187, 0.7158], ["O", 0.9806, 0.1507, 0.7245], ["O", 0.8323, 0.1289, 0.6598], ["Ba", 0.1005, 0.1579, 0.6467], ["O", 0.3104, 0.5085, 0.8749], ["Al", 0.1146, 0.3257, 0.7947], ["O", 0.4619, 0.2565, 0.953], ["O", 0.3576, 0.7854, 0.6206], ["O", 0.8002, 0.3462, 0.7076], ["O", 0.5183, 0.0052, 0.9197], ["O", 0.0054, 0.9475, 0.7767], ["O", 0.4375, 0.2225, 0.5126], ["O", 0.957, 0.2157, 0.5865], ["O", 0.7607, 0.9509, 0.8749], ["O", 0.9925, 0.9897, 0.5284], ["O", 0.2126, 0.2316, 0.5712], ["O", 0.2218, 0.2405, 0.448], ["O", 0.7482, 0.3321, 0.6209], ["Al", 0.4251, 0.3646, 0.4859], ["O", 0.5271, 0.3347, 0.579], ["O", 0.7885, 0.3368, 0.5391], ["O", 0.1778, 0.7832, 0.5511], ["Ba", 0.4099, 0.7466, 0.8159], ["Ba", 0.4906, 0.5117, 0.9258], ["O", 0.4312, 0.078, 0.5701], ["O", 0.9278, 0.9109, 0.6816], ["O", 0.6326, 0.1227, 0.9854], ["O", 0.3304, 0.2938, 0.6618], ["Ba", 0.2399, 0.4552, 0.7143], ["O", 0.0425, 0.3705, 0.6748], ["O", 0.9296, 0.7314, 0.956], ["O", 0.7303, 0.2744, 0.4582], ["Al", 0.0742, 0.0876, 0.4945], ["O", 0.0682, 0.4714, 0.453], ["O", 0.8595, 0.291, 0.858], ["O", 0.6039, 0.9367, 0.6639], ["O", 0.1346, 0.1685, 0.7935], ["Al", 0.7197, 0.5937, 0.8528], ["O", 0.2591, 0.4019, 0.7911], ["Ba", 0.5044, 0.716, 0.671], ["Ba", 0.4181, 0.2065, 0.7926], ["O", 0.6115, 0.6228, 0.9926], ["Ba", 0.8022, 0.9271, 0.6144], ["Al", 0.6986, 0.3053, 0.8615], ["Al", 0.0642, 0.2925, 0.5566], ["Al", 0.3153, 0.1468, 0.5409], ["O", 0.6424, 0.2642, 0.8138], ["O", 0.5203, 0.5986, 0.4369], ["O", 0.8756, 0.881, 0.4226], ["Al", 0.2223, 0.5016, 0.8321], ["Ba", 0.3837, 0.8228, 0.5012], ["O", 0.7643, 0.5493, 0.5012], ["Ba", 0.7544, 0.939, 0.4967], ["Ba", 0.0214, 0.6526, 0.5056], ["O", 0.2862, 0.9636, 0.9565], ["O", 0.5463, 0.9792, 0.4577], ["O", 0.9773, 0.5213, 0.9011], ["Ba", 0.108, 0.7944, 0.7022], ["O", 0.7791, 0.5015, 0.9588], ["O", 0.6845, 0.5678, 0.5907], ["O", 0.983, 0.2874, 0.9561], ["Al", 0.6288, 0.6141, 0.4754], ["Al", 0.7999, 0.239, 0.5781], ["O", 0.2036, 0.0132, 0.7207], ["O", 0.1495, 0.943, 0.6061], ["Ba", 0.9728, 0.7433, 0.8146], ["Al", 0.6781, 0.0323, 0.9106], ["Al", 0.476, 0.1634, 0.9089], ["O", 0.135, 0.1284, 0.9851], ["O", 0.4005, 0.3767, 0.4276], ["Al", 0.7158, 0.6459, 0.5459], ["O", 0.2189, 0.0336, 0.5185], ["O", 0.2841, 0.4217, 0.503], ["Al", 0.4772, 0.3295, 0.6811], ["O", 0.4624, 0.0432, 0.7268], ["O", 0.9989, 0.8496, 0.8829], ["Ba", 0.8162, 0.0863, 0.8084], ["O", 0.624, 0.6512, 0.8166], ["O", 0.5652, 0.4397, 0.4914], ["O", 0.021, 0.3854, 0.7579], ["O", 0.3326, 0.9639, 0.7948], ["Al", 0.2048, 0.781, 0.6055], ["O", 0.0735, 0.4509, 0.5622], ["O", 0.1218, 0.675, 0.6343], ["O", 0.8854, 0.3805, 0.4135], ["Al", 0.8688, 0.0418, 0.7033], ["Al", 0.8529, 0.8476, 0.9043], ["Ba", 0.6681, 0.4487, 0.7673], ["Al", 0.342, 0.9474, 0.7427], ["Al", 0.9359, 0.4328, 0.8584], ["O", 0.3718, 0.8681, 0.4199], ["Al", 0.1569, 0.3581, 0.478], ["O", 0.6611, 0.4572, 0.8754], ["O", 0.7254, 0.7274, 0.4503], ["Ba", 0.389, 0.0241, 0.6415], ["Ba", 0.1718, 0.6845, 0.911], ["Ba", 0.3083, 0.4446, 0.5905], ["Ba", 0.1953, 0.0035, 0.8552], ["Al", 0.5434, 0.1897, 0.557], ["O", 0.7359, 0.0445, 0.7332], ["O", 0.0878, 0.3979, 0.8418], ["O", 0.7714, 0.9645, 0.9507], ["O", 0.5362, 0.4571, 0.6521], ["Al", 0.405, 0.8912, 0.9293], ["O", 0.279, 0.4853, 0.9607], ["O", 0.3508, 0.7947, 0.7251], ["O", 0.6371, 0.1861, 0.8945], ["Al", 0.72, 0.3884, 0.497], ["O", 0.7812, 0.6934, 0.8944], ["Ba", 0.1819, 0.3192, 0.917]]}, "definitions": "The barrier for holes is the channel's valence edge less the insulator's, and that for electrons is the insulator's conduction edge less the channel's. By our own rule, the glass's valence edge passes over one filled level for every 20 anions, which in oxides usually puts it 0.2 to 0.7 eV under the highest, and with nitrogen can put it further. Its conduction edge passes over up to as many empty levels that are spread over fewer than ten atoms.", "run_times": ["r²SCAN and HSE06 on the channel's crystal in our DFT code (8 atoms): 26 s on 16 vCPUs (Intel Xeon).", "melt, quench and vibrations of the glass with PET-MAD, 6 runs (108 atoms): 1,023 to 2,710 s each on 4 vCPUs (AMD EPYC, Intel Xeon).", "r²SCAN relaxation of the glass in our DFT code, 6 runs (108 atoms): 114 to 522 s each on 16 vCPUs (AMD EPYC, Intel Xeon).", "levels of the glass in our DFT code, once with HSE06 and twice with dielectric-dependent PBE0, 6 runs (108 atoms): 257 to 480 s each on 16 vCPUs (Intel Xeon).", "melt and quench of the insulator on the channel with PET-MAD, 10 runs (219 atoms): 889 to 1,910 s each on 16 vCPUs (AMD EPYC, Intel Xeon).", "r²SCAN relaxation of the stack in our DFT code, 10 runs (219 atoms): 110 to 265 s each on 16 vCPUs (AMD EPYC, Intel Xeon)."]}